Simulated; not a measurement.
{"formula": "WSe2", "space_group": "P6_3/mmc", "property": "point defect", "of": {"defect": "Br on Se's site"}, "method": {"name": "HSE06 supercell at one k-point, with the atoms relaxed from where r²SCAN+rVV10 left them after a search in PBEsol, and corrected for its size", "program": "VASP 6.6.1, with our DFT code for the band gap and the permittivities, and pydefect 0.10.1 for the correction", "known_error": "Twenty donors' levels were 0.13 eV from measured ones on average, but the eight deeper than 0.1 eV were 0.3 off and the worst 1.2; those tests had no relaxation in the hybrid."}, "notes": ["Charges from +1 to −1 were calculated, in a supercell of 54 atoms whose images lie 9.9 Å apart. There, at one mean-value k-point, away from Γ, VASP relaxed nine defect structures with PBEsol, and then, with r²SCAN+rVV10, the best at each charge that the defect held. A relaxation stops, often at its first step in the second functional, once it is predicted to gain under 4 meV more in the first or 8 meV in the second, and that gain is counted. One that runs out of steps may have up to 50 meV left. The size correction (after Kumagai and Oba) uses a static permittivity of 6.4 to 14.6 by axis.", "Only the nearest neighbours are listed, so longer bonds may be left out.", "The remaining notes are on the crystal's structure and ground state.", "The gap in r²SCAN+rVV10 is typically 20 to 30% too narrow, by our tests."], "caution": "Some of these results are doubtful; see the notes after them.", "values": {"host_band_gap_eV": 1.52, "stable_charges": [1, 0], "transition_levels": [{"charges": "+1/0", "above_valence_band_eV": 1.28, "below_conduction_band_eV": 0.24}], "capture_of_a_carrier": {"charge_before": 0, "captures": "hole", "zero_phonon_line_eV": 1.28, "relaxation_energy_eV": 0.07, "mean_phonon_energy_meV": null, "huang_rhys_factor": null, "classical_barrier_to_nonradiative_capture_eV": null, "emission_peak_if_radiative_eV": 1.22, "emission_width_at_300_K_eV": 0.14}}, "structure": {"cell": {"a": 3.3, "c": 13.149}, "sites": [["W", "2c", "1/3", "2/3", 0.25], ["Se", "4f", "1/3", "2/3", 0.6233]], "relaxed_in": "r²SCAN+rVV10", "starting_structure": "a measured one from the Crystallography Open Database"}, "ground_state": {"method": "r²SCAN+rVV10", "program": "our DFT code", "energy_above_hull_meV_per_atom": 0, "magnetic_order": "none"}, "notes_on_the_results": {"notes": ["VASP then relaxed the perfect cell and four of the defect's structures in HSE06, on the same lattice but without dispersion forces. The perfect cell's atoms moved by up to 0.02 Å, which gained 0.13 eV, and the defect's structures were given the same moves beforehand. The valence-band top is the perfect cell's highest level, moved by r²SCAN's step from its k-point to the true top. The gap of 1.52 eV is HSE06's by our DFT code on r²SCAN's structure, plus the 0.02 eV by which relaxing widened it at the cell's k-point. These values leave out spin–orbit coupling, which narrows the ground state's gap by 0.08 eV.", "With r²SCAN+rVV10, VASP also ran the states that are stable or nearly so in a larger supercell, of 114 atoms whose images lie 14.4 Å apart, but at a charge of 0, a carrier that was held in the first cell didn't stay localised there. So they all keep the first cell's energies, of which that state's is less sure than usual.", "As the Fermi level rises through the gap, the defect's charge goes from +1 to 0. (+1/0) lies 1.28 eV above the valence-band top and 0.24 eV below the conduction-band bottom. No negative state was found to be stable in the gap (though the crossing (0/−1) lies only 0.24 eV inside the conduction band).", "Counting from the valence-band top, the study from r²SCAN+rVV10's energies, in HSE06's gap of 1.50 eV on r²SCAN's structure, has (+1/0) at 1.20 eV.", "At a charge of +1, it has 3 W at 2.56 Å, where Se had 3 W at 2.52 Å. At a charge of 0, with one unpaired electron and 63% of the atoms' spin on two W, it has 3 W at 2.59 to 2.65 Å, where Se had 3 W at 2.52 Å.", "The defect's own relaxation in HSE06 gained 0.00 eV at +1, 0.03 eV at 0 and 0.01 eV at −1.", "At a charge of 0 the defect can capture a hole from the valence-band top, which frees 1.28 eV. The atoms then move, by 1.3 amu^½ Å in mass-weighted distance, and give 0.07 eV to phonons, so the emission peaks at 1.22 eV. They relax too little within the cell for the phonons' energy to be told from noise, but by a classical estimate the band is 0.14 eV wide at half its height at 300 K. As it came, that energy is 24 meV, for a Huang–Rhys factor of 2.8, which is only for information. The two states' parabolas cross 5.7 eV up, which is the classical barrier to capture without light. Any error in HSE06's gap passes into these energies. With so little relaxation the barrier can't be told from noise either. In our one test, HSE06 put the emission of C in GaN 0.6 eV too low."]}, "run_times": {"this_property": ["Our DFT code, r²SCAN single point, 2 runs (6 atoms): 4 s (363 k-points) and 6 s (98 k-points) on 4 vCPUs.", "Our DFT code, r²SCAN single point with band energies, 3 runs (6 atoms): from 4 s (98 k-points, bands at 27 k-points) to 15 s (243 k-points, bands at 4 k-points) on 4 vCPUs, summing to 28 s.", "Our DFT code, HSE06 single point with band energies (6 atoms, 128 k-points, bands at 3 k-points): 21 s on 16 vCPUs (AMD EPYC).", "Our DFT code, r²SCAN DFPT Γ-point phonons, permittivity and Born charges with their ground state (6 atoms, 128 k-points, 128-point k-mesh for the density and further k-points of its own for the field's response): 44 s on 4 vCPUs (AMD EPYC 9R45).", "pydefect, finite-size charge corrections, 18 runs: 2 to 3 s each on 4 vCPUs, summing to 41 s.", "Its runs, timed or not, include those on the perfect crystal, and the semilocal search for the defect's structures."]}}